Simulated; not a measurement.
{"formula": "Zr3Bi2Te", "space_group": "Cmcm", "property": "relaxed structure and formation energy", "method": {"name": "r²SCAN", "program": "dft", "known_error": "On compounds other than oxides and halides in our tests, it missed measured formation enthalpies by 0.06 eV per atom and volumes by 1.6% on average. Its competing phases and elements may have used any of our builds. Put on one zero, their energies agreed within 0.13 meV per atom in nine of ten, but about one magnetic run in fifty ended in another state."}, "notes": ["A learned potential took the relaxation's first steps, and DFT finished it. No distortion of lower symmetry was looked for, except any that an order of spins or orbitals brings, so the crystal may be unstable against one.", "The values with spin–orbit coupling rest on a further run, with no atom moved. All the others leave it out. In our tests on four compounds of Pb, formation energies lay 0.12 eV per atom below measured enthalpies on average without the coupling, and 0.03 below with it.", "The hull is built from a list of measured and predicted phases of these elements, in the same method. Most of those were relaxed by a learned potential and then loosely by DFT, which in a few left the potential's cell as it was.", "In our tests the cohesive energies of 22 transition metals missed by 0.4 eV per atom on average, and a compound carries its elements' errors in proportion.", "Without spin–orbit coupling, which lowers free atoms of Tl, Pb, Bi and Po, the cohesive energy is too high.", "The states at the Fermi level are averaged over about 0.1 eV.", "A label such as Zr1 counts that element's sites, in the structure's order.", "Our list of phases has no other structure of this formula, so none was compared."], "structure": {"cell": {"a": 3.873, "b": 10.672, "c": 14.38}, "sites": [["Zr", "4c", 0, 0.1143, 0.25], ["Zr", "8f", 0, 0.4286, 0.1093], ["Bi", "8f", 0, 0.1397, 0.0494], ["Te", "4c", 0, 0.8289, 0.25]], "relaxed_in": "r²SCAN", "before_relaxation": {"source": "a calculated one, made by putting other elements into a structure from the Materials Project or the Crystallography Open Database and relaxing it with the learned potential PET-OMat", "space_group": "Cmcm", "cell": {"a": 3.858, "b": 10.788, "c": 14.401}, "sites": [["Zr", "4c", 0, 0.11, 0.25], ["Zr", "8f", 0, 0.4275, 0.1121], ["Bi", "8f", 0, 0.1402, 0.0492], ["Te", "4c", 0, 0.8239, 0.25]]}}, "values": {"formation_energy_eV_per_atom": -0.662, "energy_above_hull_meV_per_atom": 2, "cohesive_energy_eV_per_atom": 4.65, "band_gap_eV": 0.0, "states_at_fermi_level_per_eV_per_atom": 0.16, "unenhanced_sommerfeld_coefficient_mJ_per_K2_per_mol_of_atoms": 0.37, "density_g_per_cm3": 9.15, "volume_Å3_per_atom": 24.77, "magnetic_order": "none", "formation_energy_with_spin_orbit_eV_per_atom": -0.634, "band_gap_with_spin_orbit_eV": 0.0, "states_at_fermi_level_with_spin_orbit_per_eV_per_atom": 0.17, "dimensions_of_bonding": 3, "is_polar": false, "nearest_neighbours_Å": {"Zr–Bi": 2.9, "Zr–Te": 3.0}, "neighbours": {"Zr1": "2 Bi at 2.90 Å, 3 Te (2 at 3.00 and 1 at 3.05 Å) and 4 Zr at 3.43 Å", "Zr2": "2 Te at 3.00 Å, 5 Bi (2 at 3.08, 2 at 3.09 and 1 at 3.20 Å) and 3 Zr (2 at 3.43 and 1 at 3.49 Å)", "Bi": "6 Zr at 2.90 to 3.20 Å and 3 Bi (1 at 3.30 and 2 at 3.36 Å)", "Te": "7 Zr (6 at 3.00 and 1 at 3.05 Å)"}, "lowest_mixture_of_other_formulas": [{"formula": "ZrBi", "space_group": "Cmcm", "share_of_atoms": 0.667, "formation_energy_eV_per_atom": -0.477, "structure_is_from": "the Materials Project"}, {"formula": "ZrTe", "space_group": "P-6m2", "share_of_atoms": 0.333, "formation_energy_eV_per_atom": -1.039, "structure_is_from": "the Materials Project"}], "energy_above_that_mixture_meV_per_atom": 2}, "notes_on_the_results": {"notes": ["Through its 3 Te, Zr1 shares edges with 2 Zr, and corners with 14 Zr (Zr–Te–Zr 69 to 140°). Through its 2 Te, Zr2 shares edges with 2 Zr, and corners with 8 Zr (Zr–Te–Zr 69 to 138°). That count leaves out Bi.", "The formation energy is relative to ω-Zr (lower in r²SCAN than its usual form), rhombohedral Bi and trigonal Te.", "No lower state came from starting with parallel spins.", "Its electrons could fill whole bands, but these overlap the next by at least 0.79 eV."]}, "run_times": {"relaxation_and_ground_state": ["The learned potential PET-MAD, first guess at the structure, which DFT may not use (12 atoms): 17 s on 4 vCPUs (AMD EPYC).", "r²SCAN single point, 4 runs (12 atoms): from 13 s (120 k-points, light settings) to 29 s (120 k-points, spin-polarised, light settings) on 4 vCPUs (AMD EPYC), summing to 82 s.", "r²SCAN single point (12 atoms, 300 k-points): 11 s on 16 vCPUs (AMD EPYC).", "r²SCAN relaxation (12 atoms, 180 k-points, 7 steps): 14 s on 16 vCPUs (AMD EPYC).", "r²SCAN single point with band energies, 2 runs (12 atoms, 160 k-points): 20 s (bands at 150 k-points) and 34 s (bands at 505 k-points) on 16 vCPUs (AMD EPYC).", "r²SCAN single point with band energies, 2 runs (12 atoms, 160 k-points): 25 s (bands at 10 k-points) and 26 s (bands at 17 k-points) on 4 vCPUs (AMD EPYC).", "r²SCAN single point with density of states (12 atoms, 96 k-points, 768-point k-mesh for the density of states): 14 s on 16 vCPUs (AMD EPYC).", "r²SCAN+SOC single point with density of states (12 atoms, 96 k-points, 768-point k-mesh for the density of states): 45 s on 16 vCPUs (AMD EPYC).", "Together these used 47 vCPU-minutes."]}}